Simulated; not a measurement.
{"formula": "NaLiCe2S4", "space_group": "Imma", "property": "Bader charges", "method": {"name": "r²SCAN, with Bader's analysis of the density", "program": "our DFT code", "known_error": "In our tests on over 100 crystals, our DFT code's and VASP's mean charges of an element differed by 0.01 e in the median, and by about 0.3 e at most, in perchlorates, where our DFT code's match a calculation with all the electrons."}, "notes": ["A Bader charge is not an oxidation state: in a salt it's usually smaller, and in an alloy it also counts how the atoms share the space.", "Our own script averages the atoms' charges, and gives any maximum of the density on a bond between two like atoms of a non-metal or metalloid to those atoms.", "The remaining notes are on the crystal's structure and ground state.", "r²SCAN leaves the 4f electron of trivalent Ce at the Fermi level, which can make an insulator a metal. A partly filled 4f shell has several states in r²SCAN, and a calculation can end in one that is up to 0.1 eV per atom above the lowest.", "Beside the open 4f shell of trivalent Ce, Eu or Yb, the gap in r²SCAN usually opens at the 4f levels, and was 4 to 8 times too narrow in our tests on five oxides.", "r²SCAN can choose the wrong magnetic order, or give one to a crystal that really has none."], "caution": "The crystal's structure or ground state is in some doubt; see the notes after the results.", "structure": {"cell": {"a": 8.141, "b": 8.198, "c": 11.563}, "sites": [["Na", "4c", 0.25, 0.25, 0.25], ["Li", "4a", 0, 0, 0], ["Ce", "4b", 0, 0, 0.5], ["Ce", "4d", 0.25, 0.25, 0.75], ["S", "8h", 0, 0.0075, 0.7479], ["S", "8i", 0.2471, 0.25, 0.5035]], "relaxed_in": "r²SCAN", "starting_structure": "a calculated one from the Alexandria database"}, "values": {"mean_charges_e": {"Na": 0.87, "Li": 0.92, "Ce": 1.87, "S": -1.38}, "mean_basin_volumes_Å3": {"Na": 9.4, "Li": 4.5, "Ce": 20.1, "S": 34.7}}, "ground_state": {"method": "r²SCAN", "program": "our DFT code", "energy_above_hull_meV_per_atom": 35, "magnetic_order": "ferromagnetic", "kind_of_order_is_decided_in_this_method": false}, "notes_on_the_results": {"notes": ["The remaining notes are on the crystal's structure and ground state.", "The magnetic order is undecided, since the lowest states are too close to rank with confidence.", "The gap depends on the order: in r²SCAN and on the same k-points, another state, with opposed spins and no net moment, has a gap that is 0.08 eV wider."]}, "run_times": {"this_property": ["Our DFT code, r²SCAN single point with Bader charges (16 atoms, 5×5×5 k-mesh, spin-polarised): 2.7 min on 16 vCPUs (Intel Xeon)."]}}